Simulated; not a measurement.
{"formula": "SrNiPtGa2", "space_group": "P4/nmm", "property": "relaxed structure and formation energy", "method": {"name": "r²SCAN", "program": "our DFT code", "known_error": "On alloys and other crystals with few anions or none in our tests, it missed measured formation enthalpies by 0.05 eV per atom and volumes by 1.5% on average. Its competing phases and elements may have used any of our builds. Put on one zero, their energies agreed within 0.13 meV per atom in nine of ten, but about one magnetic run in fifty ended in another state."}, "notes": ["A learned potential took the relaxation's first steps, and DFT finished it. No distortion of lower symmetry was looked for, except any that an order of spins or orbitals brings, so the crystal may be unstable against one.", "The values with spin–orbit coupling rest on a further run, with no atom moved. All the others leave it out. In our tests on six compounds, our DFT code and VASP differed by 0.01 eV per atom on average in the coupling's effect on the formation energy.", "The hull is built from a list of measured and predicted phases of these elements, in the same method. Most of those were relaxed by a learned potential and then loosely by DFT, which in a few left the potential's cell as it was.", "In our tests the cohesive energies of 22 transition metals missed by 0.4 eV per atom on average, and a compound carries its elements' errors in proportion.", "The states at the Fermi level are averaged over about 0.1 eV.", "A label such as Ga1 counts that element's sites, in the structure's order.", "Our list of phases has no other structure of this formula, so none was compared."], "values": {"formation_energy_eV_per_atom": -0.686, "energy_above_hull_meV_per_atom": 28, "cohesive_energy_eV_per_atom": 4.25, "band_gap_eV": 0.0, "states_at_fermi_level_per_eV_per_atom": 0.5, "unenhanced_sommerfeld_coefficient_mJ_per_K2_per_mol_of_atoms": 1.17, "density_g_per_cm3": 8.52, "volume_Å3_per_atom": 18.75, "magnetic_order": "none", "list_of_orders": [{"order": "parallel spins (0.2 μB on Ni)", "energy_meV_per_magnetic_atom": -3.2}, {"order": "no moments", "energy_meV_per_magnetic_atom": 0}], "formation_energy_with_spin_orbit_eV_per_atom": -0.674, "band_gap_with_spin_orbit_eV": 0.0, "states_at_fermi_level_with_spin_orbit_per_eV_per_atom": 0.48, "dimensions_of_bonding": 3, "is_polar": false, "nearest_neighbours_Å": {"Ni–Ga": 2.41, "Pt–Ga": 2.56, "Sr–Ni": 3.23}, "neighbours": {"Sr": "4 Ni at 3.23 Å, 4 Pt at 3.30 Å and 9 Ga (4 at 3.33, 4 at 3.40 and 1 at 3.46 Å)", "Ni": "4 Ga at 2.41 Å, 4 Ni at 3.06 Å and 4 Sr at 3.23 Å", "Pt": "5 Ga (4 at 2.56 and 1 at 2.59 Å) and 4 Sr at 3.30 Å", "Ga1": "4 Pt at 2.56 Å, 4 Ga at 3.06 Å and 4 Sr at 3.40 Å [distorted cuboctahedron]", "Ga2": "4 Ni at 2.41 Å, 1 Pt at 2.59 Å and 5 Sr (4 at 3.33 and 1 at 3.46 Å)"}, "lowest_mixture_of_other_formulas": [{"formula": "SrPtGa", "space_group": "P2_13", "share_of_atoms": 0.415, "formation_energy_eV_per_atom": -0.92, "structure_is_from": "Alexandria"}, {"formula": "Ni13Ga9", "space_group": "C2/m", "share_of_atoms": 0.339, "formation_energy_eV_per_atom": -0.376, "structure_is_from": "the Materials Project"}, {"formula": "SrPtGa2", "space_group": "Cmcm", "share_of_atoms": 0.246, "formation_energy_eV_per_atom": -0.835, "structure_is_by_analogy": true}], "energy_above_that_mixture_meV_per_atom": 28}, "structure": {"origin_choice": 2, "cell": {"a": 4.321, "c": 10.042}, "sites": [["Sr", "2c", 0.25, 0.25, 0.2388], ["Ni", "2a", 0.75, 0.25, 0], ["Pt", "2c", 0.25, 0.25, 0.6361], ["Ga", "2b", 0.75, 0.25, 0.5], ["Ga", "2c", 0.25, 0.25, 0.894]], "relaxed_in": "r²SCAN", "before_relaxation": {"source": "a calculated one from the Open Quantum Materials Database", "space_group": "P4/nmm", "origin_choice": 2, "cell": {"a": 4.372, "c": 10.059}, "sites": [["Sr", "2c", 0.25, 0.25, 0.2386], ["Ni", "2a", 0.75, 0.25, 0], ["Pt", "2c", 0.25, 0.25, 0.6362], ["Ga", "2b", 0.75, 0.25, 0.5], ["Ga", "2c", 0.25, 0.25, 0.8942]]}}, "notes_on_the_results": {"notes": ["The formation energy is relative to fcc Sr (ferromagnetic in r²SCAN, unlike the real metal; the moments lower that metal by about 8 meV per Sr atom), ferromagnetic fcc Ni, fcc Pt and α-Ga.", "This is the lowest state found from ten collinear starts. The list's distances and energies, per Ni, are from rougher runs with fewer k-points, on the structure relaxed from parallel spins. With the two compared states relaxed and with the full k-points, the lowest of them loses its moments."]}, "run_times": {"relaxation_and_ground_state": ["The learned potential PET-OMat, first guess at the structure, which DFT may not use (10 atoms): 14 s on 4 vCPUs (AMD EPYC).", "Our DFT code, r²SCAN single point, 10 runs (10 atoms): from 10 s (196 k-points, light settings) to 44 s (192 k-points, spin-polarised, light settings) on 4 vCPUs (AMD EPYC), summing to 2.8 min.", "Our DFT code, r²SCAN single point, 9 runs (spin-polarised): from 13 s (10 atoms, 486 k-points) to 40 s (20 atoms, 128 k-points, light settings) on 16 vCPUs (AMD EPYC), summing to 2.9 min.", "Our DFT code, r²SCAN relaxation (10 atoms, 196 k-points, 5 steps): 23 s on 4 vCPUs (AMD EPYC).", "Our DFT code, r²SCAN single point with band energies (10 atoms, 256 k-points, bands at 126 k-points): 12 s on 16 vCPUs (AMD EPYC).", "Our DFT code, r²SCAN single point with density of states (10 atoms, 147 k-points, 1,176-point k-mesh for the density of states): 17 s on 4 vCPUs (AMD EPYC).", "Our DFT code, r²SCAN+SOC single point with density of states (10 atoms, 147 k-points, 1,176-point k-mesh for the density of states): 31 s on 16 vCPUs (AMD EPYC).", "Together these used 73 vCPU-minutes."]}}